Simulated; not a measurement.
{"formula": "Li3InAs2", "space_group": "Ibam", "property": "relaxed structure and formation energy", "method": {"name": "r²SCAN", "program": "dft", "known_error": "On compounds other than oxides and halides in our tests, it missed measured formation enthalpies by 0.06 eV per atom and volumes by 1.6% on average. Its competing phases and elements may have used any of our builds. Put on one zero, their energies agreed within 0.13 meV per atom in nine of ten, but about one magnetic run in fifty ended in another state."}, "notes": ["A learned potential took the relaxation's first steps, and DFT finished it. No distortion of lower symmetry was looked for, except any that an order of spins or orbitals brings, so the crystal may be unstable against one.", "The hull is built from a list of measured and predicted phases of these elements, in the same method. Most of those were relaxed by a learned potential and then loosely by DFT, which in a few left the potential's cell as it was.", "A label such as Li1 counts that element's sites, in the structure's order.", "Our list of phases has no other structure of this formula, so none was compared."], "caution": "Some of these results are doubtful; see the notes after them.", "structure": {"cell": {"a": 5.575, "b": 13.31, "c": 6.476}, "sites": [["Li", "4a", 0, 0, 0.25], ["Li", "8j", 0.2588, 0.3161, 0], ["In", "4b", 0.5, 0, 0.25], ["As", "8j", 0.2467, 0.1213, 0]], "relaxed_in": "r²SCAN", "before_relaxation": {"source": "a calculated one from the Open Quantum Materials Database", "space_group": "Ibam", "cell": {"a": 5.54, "b": 13.322, "c": 6.418}, "sites": [["Li", "4a", 0, 0, 0.25], ["Li", "8j", 0.2498, 0.3185, 0], ["In", "4b", 0.5, 0, 0.25], ["As", "8j", 0.2403, 0.124, 0]]}}, "values": {"formation_energy_eV_per_atom": -0.621, "energy_above_hull_meV_per_atom": 58, "cohesive_energy_eV_per_atom": 2.77, "band_gap_eV": 0.66, "gap_is_direct": false, "least_direct_gap_eV": 0.99, "density_g_per_cm3": 3.95, "volume_Å3_per_atom": 20.02, "magnetic_order": "none", "dimensions_of_bonding": 3, "is_polar": false, "nearest_neighbours_Å": {"Li–As": 2.59, "In–As": 2.69}, "neighbours": {"Li1": "4 As at 2.67 Å and 2 In at 2.79 Å [LiAs₄ tetrahedron, angles 105 to 118°]", "Li2": "5 As (3 at 2.59 to 2.97 and 2 at 3.34 Å), 4 Li (2 at 3.23 and 2 at 3.30 Å) and 2 In at 3.27 Å", "In": "4 As at 2.69 Å, 6 Li (2 at 2.79 and 4 at 3.27 Å) and 2 In at 3.24 Å [InAs₄ tetrahedron, angles 106 to 117°]", "As": "7 Li (5 at 2.59 to 2.97 and 2 at 3.34 Å) and 2 In at 2.69 Å"}, "lowest_mixture_of_other_formulas": [{"formula": "Li3As", "space_group": "P6_3/mmc", "share_of_atoms": 0.667, "formation_energy_eV_per_atom": -0.823, "structure_is_from": "the Materials Project"}, {"formula": "InAs", "space_group": "F-43m", "share_of_atoms": 0.333, "formation_energy_eV_per_atom": -0.39, "structure_is_from": "the Materials Project"}], "energy_above_that_mixture_meV_per_atom": 58}, "notes_on_the_results": {"notes": ["With a gap as narrow as this crystal's, r²SCAN can put the wrong valley lowest, as it does in Ge.", "Through its 4 As, Li1 shares edges with 6 Li and 2 In, and corners with 12 Li (Li–As–Li 128 to 137°) and 4 In. Through its 5 As, Li2 shares edges with 10 Li and 2 In, and corners with 10 Li (Li–As–Li 128 to 151°) and 6 In. Through its 4 As, In shares edges with 6 Li and 2 In, and corners with 16 Li.", "The formation energy is relative to bcc Li, tetragonal In and black As (not its usual form).", "No moments survive from a start with parallel spins.", "The band gap is indirect, from Γ to the zone-boundary point k = (0, 1, 0). The least direct gap lies at the zone-boundary point k = (0, 1, 0). Here k is in the reciprocal axes of the conventional cell.", "At its size, the gap in r²SCAN is typically 20 to 40% too narrow, by our tests, and can be under half the real one."]}, "run_times": {"relaxation_and_ground_state": ["The learned potential PET-MAD, first guess at the structure, which DFT may not use (12 atoms): 15 s on 4 vCPUs (AMD EPYC).", "r²SCAN single point, 2 runs (12 atoms): 13 s (48 k-points, spin-polarised) and 13 s (160 k-points) on 4 vCPUs (Intel Xeon).", "r²SCAN relaxation (12 atoms, 96 k-points, 5 steps): 9 s on 16 vCPUs (Intel Xeon).", "r²SCAN single point with band energies (12 atoms, 96 k-points, bands at 108 k-points): 11 s on 16 vCPUs (Intel Xeon).", "r²SCAN single point with band energies (12 atoms, 96 k-points, bands at 8 k-points): 9 s on 4 vCPUs (Intel Xeon).", "Together these used 8.7 vCPU-minutes."]}}